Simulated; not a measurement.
{"material": "amorphous Ti₀.₇Y₀.₃O₁.₈₅ on GaN", "family": "amorphous insulators on GaN and silicon carbide", "design": {"channel": "GaN", "host": "Ti", "guest": "Y", "share": 0.3, "nitrogen": 0}, "what": "one periodic stack of amorphous Ti₀.₇Y₀.₃O₁.₈₅ and GaN(0001), with two interfaces", "formula": "Ga120Ti28Y12H18N120O83", "method": "Quenched from the melt with the learned potential PET-MAD, and partly relaxed in r²SCAN with the channel's inner planes held. The barriers use this stack's line-up, HSE06 edges for the channel, and dielectric-dependent PBE0 edges for the vibrating glass. The channel is two mirrored halves, whose backs are capped with hydrogen and face each other across a gap.", "check_against_measurements": {"summary": "Barriers for holes were compared with 18 photoemission values from three groups, mostly of simple oxides on GaN. A change of insulator within one group's values was 0.63 eV off, against 1.03 eV for predicting no change, but among the metal oxides alone it was hardly better than predicting no change. Barriers for electrons failed the same check (1.6 eV off, no better than no change), and oxynitrides, the interface's own dipole and the other properties are unchecked.", "properties": {"barrier for holes": {"bar": "missed, with an error in a change of 0.63 eV, where 0.5 was allowed and predicting no change gives 1.03", "least_change_taken_as_resolved": "0.65 eV"}}, "failed": {"barrier for electrons": "an error in a change of 1.63 eV, against a bar of 0.50 and 1.60 for predicting no change"}}, "known_limit": "Against 12 measured cases on GaN and SiC, ten of this method's conduction edges were within about 0.8 eV, as often high as low. MgO's was about 3 eV too low, and that of an oxide of Al and Ti 1.5 eV too high. So a change in the barrier for electrons between insulators was no better than predicting none.", "caveats": ["By our own rule, a cell is partly crystallised if its cations' strongest Bragg peak is over half a perfect crystal's. Glassy ones have 0.15 to 0.4 of it, and some lie between.", "The hybrid's gaps of these glasses can miss those of real films by about 2 eV either way. Silica's is 9.9 eV against a measured 8.9 (Afanas'ev and Stesmans, 2000), and MgO's barriers on GaN are 2.3 eV for holes and 0.1 for electrons, against a measured 1.2 and 2.8 (Supardan and colleagues, 2019)."], "against_photoemission": "This very pair wasn't compared. In the check's TiO₂ on GaN, the insulator's conduction edge over the channel's valence edge is 0.53 eV above one group's measured value, and the barrier for holes is 0.34 eV above one group's measured value. This design may miss by another amount.", "quench_ps": 13.8, "partly_crystallised": false, "strongest_bragg_peak_of_the_cations": 0.26, "barriers_ev": {"electrons": 0.987, "holes": 0.761}, "r2scan_gap_at_one_k_point_ev": 2.36, "largest_force_left_ev_angstrom": 0.076, "structure_from_learned_potential": {"lattice_angstrom": [[9.567, 5.524, 0.0], [-9.567, 5.524, 0.0], [0.0, 0.0, 46.437]], "sites_fractional": [["Ga", 0.0033, 0.505, 0.6032], ["Ga", 0.1669, 0.8338, 0.6041], ["Ga", 0.9968, 0.9964, 0.6077], ["Ga", 0.1665, 0.3353, 0.605], ["Ga", 0.3365, 0.664, 0.6048], ["Ga", 0.3348, 0.1687, 0.6059], ["Ga", 0.5003, 0.498, 0.6043], ["Ga", 0.6668, 0.8321, 0.6019], ["Ga", 0.4927, 0.9902, 0.6058], ["Ga", 0.6674, 0.3327, 0.6014], ["Ga", 0.833, 0.6642, 0.6028], ["Ga", 0.8332, 0.1722, 0.6011], ["N", 0.1735, 0.6704, 0.5904], ["N", 0.3333, 0.0017, 0.5914], ["N", 0.1633, 0.1642, 0.593], ["N", 0.3343, 0.4975, 0.5902], ["N", 0.4994, 0.8311, 0.5897], ["N", 0.4978, 0.3315, 0.5898], ["N", 0.6663, 0.6649, 0.5901], ["N", 0.8362, 0.0025, 0.5908], ["N", 0.6589, 0.1592, 0.5905], ["N", 0.836, 0.5001, 0.5886], ["N", 0.9995, 0.835, 0.5911], ["N", 0.0027, 0.3374, 0.5899], ["Ga", 0.1682, 0.6675, 0.5484], ["Ga", 0.3338, 0.0007, 0.5489], ["Ga", 0.1659, 0.166, 0.5496], ["Ga", 0.3336, 0.4999, 0.5484], ["Ga", 0.4993, 0.8331, 0.5481], ["Ga", 0.4989, 0.3329, 0.5481], ["Ga", 0.6663, 0.6658, 0.548], ["Ga", 0.8347, 0.0002, 0.5484], ["Ga", 0.6646, 0.1648, 0.5481], ["Ga", 0.8342, 0.5003, 0.5474], ["Ga", 0.0002, 0.8343, 0.5487], ["Ga", 0.0013, 0.3347, 0.5479], ["N", 0.0, 0.5, 0.5345], ["N", 0.1667, 0.8333, 0.5345], ["N", 0.0, 0.0, 0.5345], ["N", 0.1667, 0.3333, 0.5345], ["N", 0.3333, 0.6667, 0.5345], ["N", 0.3333, 0.1667, 0.5345], ["N", 0.5, 0.5, 0.5345], ["N", 0.6667, 0.8333, 0.5345], ["N", 0.5, 0.0, 0.5345], ["N", 0.6667, 0.3333, 0.5345], ["N", 0.8333, 0.6667, 0.5345], ["N", 0.8333, 0.1667, 0.5345], ["Ga", 0.0, 0.5, 0.4923], ["Ga", 0.1667, 0.8333, 0.4923], ["Ga", 0.0, 0.0, 0.4923], ["Ga", 0.1667, 0.3333, 0.4923], ["Ga", 0.3333, 0.6667, 0.4923], ["Ga", 0.3333, 0.1667, 0.4923], ["Ga", 0.5, 0.5, 0.4923], ["Ga", 0.6667, 0.8333, 0.4923], ["Ga", 0.5, 0.0, 0.4923], ["Ga", 0.6667, 0.3333, 0.4923], ["Ga", 0.8333, 0.6667, 0.4923], ["Ga", 0.8333, 0.1667, 0.4923], ["N", 0.1667, 0.6667, 0.4786], ["N", 0.3333, 1.0, 0.4786], ["N", 0.1667, 0.1667, 0.4786], ["N", 0.3333, 0.5, 0.4786], ["N", 0.5, 0.8333, 0.4786], ["N", 0.5, 0.3333, 0.4786], ["N", 0.6667, 0.6667, 0.4786], ["N", 0.8333, 1.0, 0.4786], ["N", 0.6667, 0.1667, 0.4786], ["N", 0.8333, 0.5, 0.4786], ["N", 0.0, 0.8333, 0.4786], ["N", 1.0, 0.3333, 0.4786], ["Ga", 0.1667, 0.6667, 0.4364], ["Ga", 0.3333, 1.0, 0.4364], ["Ga", 0.1667, 0.1667, 0.4364], ["Ga", 0.3333, 0.5, 0.4364], ["Ga", 0.5, 0.8333, 0.4364], ["Ga", 0.5, 0.3333, 0.4364], ["Ga", 0.6667, 0.6667, 0.4364], ["Ga", 0.8333, 1.0, 0.4364], ["Ga", 0.6667, 0.1667, 0.4364], ["Ga", 0.8333, 0.5, 0.4364], ["Ga", 0.0, 0.8333, 0.4364], ["Ga", 1.0, 0.3333, 0.4364], ["N", 0.0, 0.5, 0.4226], ["N", 0.1667, 0.8333, 0.4226], ["N", 0.0, 0.0, 0.4226], ["N", 0.1667, 0.3333, 0.4226], ["N", 0.3333, 0.6667, 0.4226], ["N", 0.3333, 0.1667, 0.4226], ["N", 0.5, 0.5, 0.4226], ["N", 0.6667, 0.8333, 0.4226], ["N", 0.5, 0.0, 0.4226], ["N", 0.6667, 0.3333, 0.4226], ["N", 0.8333, 0.6667, 0.4226], ["N", 0.8333, 0.1667, 0.4226], ["Ga", 0.0, 0.5, 0.3805], ["Ga", 0.1667, 0.8333, 0.3805], ["Ga", 0.0, 0.0, 0.3805], ["Ga", 0.1667, 0.3333, 0.3805], ["Ga", 0.3333, 0.6667, 0.3805], ["Ga", 0.3333, 0.1667, 0.3805], ["Ga", 0.5, 0.5, 0.3805], ["Ga", 0.6667, 0.8333, 0.3805], ["Ga", 0.5, 0.0, 0.3805], ["Ga", 0.6667, 0.3333, 0.3805], ["Ga", 0.8333, 0.6667, 0.3805], ["Ga", 0.8333, 0.1667, 0.3805], ["N", 0.1667, 0.6667, 0.3667], ["N", 0.3333, 1.0, 0.3667], ["N", 0.1667, 0.1667, 0.3667], ["N", 0.3333, 0.5, 0.3667], ["N", 0.5, 0.8333, 0.3667], ["N", 0.5, 0.3333, 0.3667], ["N", 0.6667, 0.6667, 0.3667], ["N", 0.8333, 1.0, 0.3667], ["N", 0.6667, 0.1667, 0.3667], ["N", 0.8333, 0.5, 0.3667], ["N", 0.0, 0.8333, 0.3667], ["N", 1.0, 0.3333, 0.3667], ["H", 0.3333, 1.0, 0.3447], ["H", 0.1667, 0.1667, 0.3447], ["H", 0.3333, 0.5, 0.3447], ["H", 0.5, 0.8333, 0.3447], ["H", 0.6667, 0.6667, 0.3447], ["H", 0.6667, 0.1667, 0.3447], ["H", 0.8333, 0.5, 0.3447], ["H", 0.0, 0.8333, 0.3447], ["H", 1.0, 0.3333, 0.3447], ["Ga", 0.0018, 0.5005, 0.002], ["Ga", 0.1639, 0.8312, 0.9992], ["Ga", 0.9969, 0.0003, 0.9998], ["Ga", 0.1681, 0.3344, 0.0012], ["Ga", 0.3318, 0.669, 0.0003], ["Ga", 0.3367, 0.1692, 0.9993], ["Ga", 0.5, 0.5075, 0.9969], ["Ga", 0.6664, 0.833, 0.0026], ["Ga", 0.5027, 0.0009, 0.0001], ["Ga", 0.6703, 0.3384, 0.9985], ["Ga", 0.8323, 0.6668, 0.9994], ["Ga", 0.8362, 0.1682, 0.0017], ["N", 0.1666, 0.669, 0.0146], ["N", 0.3334, 0.9986, 0.0128], ["N", 0.1689, 0.1673, 0.0136], ["N", 0.3352, 0.504, 0.0136], ["N", 0.4982, 0.8338, 0.0143], ["N", 0.5025, 0.3403, 0.0117], ["N", 0.6655, 0.6657, 0.0139], ["N", 0.8323, 0.0005, 0.0151], ["N", 0.6678, 0.1707, 0.0135], ["N", 0.8347, 0.5011, 0.0138], ["N", 0.9988, 0.8321, 0.0134], ["N", 0.0013, 0.3337, 0.0146], ["Ga", 0.1671, 0.6676, 0.0562], ["Ga", 0.3331, 0.9995, 0.0554], ["Ga", 0.1671, 0.1665, 0.0556], ["Ga", 0.3345, 0.5009, 0.0556], ["Ga", 0.4994, 0.8334, 0.0562], ["Ga", 0.5005, 0.335, 0.0548], ["Ga", 0.6662, 0.6655, 0.0558], ["Ga", 0.8338, 0.0001, 0.0565], ["Ga", 0.6667, 0.1676, 0.0557], ["Ga", 0.8331, 0.5001, 0.0558], ["Ga", 0.9998, 0.8328, 0.0555], ["Ga", 0.0004, 0.3334, 0.0565], ["N", 0.0, 0.5, 0.0697], ["N", 0.1667, 0.8333, 0.0697], ["N", 0.0, 0.0, 0.0697], ["N", 0.1667, 0.3333, 0.0697], ["N", 0.3333, 0.6667, 0.0697], ["N", 0.3333, 0.1667, 0.0697], ["N", 0.5, 0.5, 0.0697], ["N", 0.6667, 0.8333, 0.0697], ["N", 0.5, 0.0, 0.0697], ["N", 0.6667, 0.3333, 0.0697], ["N", 0.8333, 0.6667, 0.0697], ["N", 0.8333, 0.1667, 0.0697], ["Ga", 0.0, 0.5, 0.1119], ["Ga", 0.1667, 0.8333, 0.1119], ["Ga", 0.0, 0.0, 0.1119], ["Ga", 0.1667, 0.3333, 0.1119], ["Ga", 0.3333, 0.6667, 0.1119], ["Ga", 0.3333, 0.1667, 0.1119], ["Ga", 0.5, 0.5, 0.1119], ["Ga", 0.6667, 0.8333, 0.1119], ["Ga", 0.5, 0.0, 0.1119], ["Ga", 0.6667, 0.3333, 0.1119], ["Ga", 0.8333, 0.6667, 0.1119], ["Ga", 0.8333, 0.1667, 0.1119], ["N", 0.1667, 0.6667, 0.1256], ["N", 0.3333, 1.0, 0.1256], ["N", 0.1667, 0.1667, 0.1256], ["N", 0.3333, 0.5, 0.1256], ["N", 0.5, 0.8333, 0.1256], ["N", 0.5, 0.3333, 0.1256], ["N", 0.6667, 0.6667, 0.1256], ["N", 0.8333, 1.0, 0.1256], ["N", 0.6667, 0.1667, 0.1256], ["N", 0.8333, 0.5, 0.1256], ["N", 0.0, 0.8333, 0.1256], ["N", 1.0, 0.3333, 0.1256], ["Ga", 0.1667, 0.6667, 0.1678], ["Ga", 0.3333, 1.0, 0.1678], ["Ga", 0.1667, 0.1667, 0.1678], ["Ga", 0.3333, 0.5, 0.1678], ["Ga", 0.5, 0.8333, 0.1678], ["Ga", 0.5, 0.3333, 0.1678], ["Ga", 0.6667, 0.6667, 0.1678], ["Ga", 0.8333, 1.0, 0.1678], ["Ga", 0.6667, 0.1667, 0.1678], ["Ga", 0.8333, 0.5, 0.1678], ["Ga", 0.0, 0.8333, 0.1678], ["Ga", 1.0, 0.3333, 0.1678], ["N", 0.0, 0.5, 0.1816], ["N", 0.1667, 0.8333, 0.1816], ["N", 0.0, 0.0, 0.1816], ["N", 0.1667, 0.3333, 0.1816], ["N", 0.3333, 0.6667, 0.1816], ["N", 0.3333, 0.1667, 0.1816], ["N", 0.5, 0.5, 0.1816], ["N", 0.6667, 0.8333, 0.1816], ["N", 0.5, 0.0, 0.1816], ["N", 0.6667, 0.3333, 0.1816], ["N", 0.8333, 0.6667, 0.1816], ["N", 0.8333, 0.1667, 0.1816], ["Ga", 0.0, 0.5, 0.2237], ["Ga", 0.1667, 0.8333, 0.2237], ["Ga", 0.0, 0.0, 0.2237], ["Ga", 0.1667, 0.3333, 0.2237], ["Ga", 0.3333, 0.6667, 0.2237], ["Ga", 0.3333, 0.1667, 0.2237], ["Ga", 0.5, 0.5, 0.2237], ["Ga", 0.6667, 0.8333, 0.2237], ["Ga", 0.5, 0.0, 0.2237], ["Ga", 0.6667, 0.3333, 0.2237], ["Ga", 0.8333, 0.6667, 0.2237], ["Ga", 0.8333, 0.1667, 0.2237], ["N", 0.1667, 0.6667, 0.2375], ["N", 0.3333, 1.0, 0.2375], ["N", 0.1667, 0.1667, 0.2375], ["N", 0.3333, 0.5, 0.2375], ["N", 0.5, 0.8333, 0.2375], ["N", 0.5, 0.3333, 0.2375], ["N", 0.6667, 0.6667, 0.2375], ["N", 0.8333, 1.0, 0.2375], ["N", 0.6667, 0.1667, 0.2375], ["N", 0.8333, 0.5, 0.2375], ["N", 0.0, 0.8333, 0.2375], ["N", 1.0, 0.3333, 0.2375], ["H", 0.3333, 1.0, 0.2595], ["H", 0.1667, 0.1667, 0.2595], ["H", 0.3333, 0.5, 0.2595], ["H", 0.5, 0.8333, 0.2595], ["H", 0.6667, 0.6667, 0.2595], ["H", 0.6667, 0.1667, 0.2595], ["H", 0.8333, 0.5, 0.2595], ["H", 0.0, 0.8333, 0.2595], ["H", 1.0, 0.3333, 0.2595], ["O", 0.5547, 0.3256, 0.69], ["Ti", 0.1319, 0.2015, 0.8861], ["O", 0.307, 0.6739, 0.9603], ["Y", 0.2074, 0.6273, 0.7973], ["O", 0.792, 0.6332, 0.9608], ["O", 0.1744, 0.5097, 0.9175], ["O", 0.2712, 0.3146, 0.9113], ["O", 0.7118, 0.6039, 0.6936], ["O", 0.4853, 0.5408, 0.9565], ["O", 0.9575, 0.9799, 0.6488], ["Ti", 0.8136, 0.0361, 0.6595], ["O", 0.1761, 0.7197, 0.8955], ["O", 0.8097, 0.8781, 0.8641], ["O", 0.6268, 0.176, 0.8572], ["O", 0.0853, 0.3936, 0.8042], ["O", 0.1515, 0.8286, 0.6439], ["Y", 0.9664, 0.3675, 0.6767], ["O", 0.2071, 0.4959, 0.6962], ["O", 0.5087, 0.4877, 0.6447], ["O", 0.6625, 0.98, 0.6841], ["O", 0.6388, 0.7504, 0.789], ["Ti", 0.1822, 0.8975, 0.8799], ["Y", 0.4136, 0.4804, 0.8367], ["O", 0.6556, 0.837, 0.963], ["Ti", 0.3015, 0.4629, 0.935], ["O", 0.9586, 0.4002, 0.8775], ["Y", 0.1598, 0.0091, 0.9385], ["Ti", 0.4987, 0.2863, 0.779], ["Ti", 0.6956, 0.0156, 0.9433], ["Ti", 0.7459, 0.5044, 0.9329], ["O", 0.9789, 0.7565, 0.8752], ["O", 0.3391, 0.174, 0.6457], ["Ti", 0.3385, 0.6976, 0.8844], ["O", 0.9843, 0.2144, 0.7469], ["Ti", 0.5167, 0.8114, 0.6667], ["O", 0.8676, 0.5057, 0.684], ["Ti", 0.2401, 0.0583, 0.7713], ["O", 0.6243, 0.5795, 0.745], ["O", 0.8958, 0.945, 0.8084], ["O", 0.1511, 0.8109, 0.958], ["O", 0.4013, 0.8539, 0.7946], ["O", 0.7886, 0.5178, 0.861], ["Y", 0.7392, 0.4323, 0.7248], ["Y", 0.7852, 0.0933, 0.7253], ["O", 0.6421, 0.9367, 0.8252], ["O", 0.1819, 0.3558, 0.9619], ["O", 0.2939, 0.585, 0.8547], ["O", 0.0195, 0.506, 0.9622], ["Ti", 0.0831, 0.7401, 0.7287], ["O", 0.4786, 0.4323, 0.7929], ["O", 0.1441, 0.7046, 0.6917], ["O", 0.6803, 0.3541, 0.6399], ["O", 0.6498, 0.6455, 0.843], ["O", 0.9027, 0.5282, 0.9165], ["Ti", 0.293, 0.8714, 0.6726], ["Ti", 0.1544, 0.6523, 0.9415], ["O", 0.5063, 0.7586, 0.746], ["Ti", 0.3265, 0.6496, 0.7229], ["O", 0.9947, 0.9935, 0.9615], ["O", 0.7069, 0.6457, 0.9086], ["O", 0.6808, 0.8917, 0.9125], ["Ti", 0.7869, 0.706, 0.872], ["Ti", 0.99, 0.9635, 0.6905], ["O", 0.3762, 0.6531, 0.6438], ["O", 0.8407, 0.1916, 0.6411], ["O", 0.3921, 0.1148, 0.7977], ["Ti", 0.6608, 0.6997, 0.7148], ["O", 0.5006, 0.6589, 0.6916], ["Ti", 0.4869, 0.5797, 0.7703], ["O", 0.8304, 0.6466, 0.6424], ["Ti", 0.5654, 0.8695, 0.7811], ["Ti", 0.3236, 0.4787, 0.6682], ["O", 0.7081, 0.0358, 0.7703], ["Ti", 0.628, 0.3393, 0.8661], ["Y", 0.9394, 0.3355, 0.925], ["O", 0.5415, 0.0122, 0.9602], ["O", 0.8106, 0.2862, 0.7113], ["Y", 0.4602, 0.9944, 0.8328], ["O", 0.6816, 0.3464, 0.9581], ["O", 0.2085, 0.6688, 0.7468], ["O", 0.4435, 0.9211, 0.6445], ["O", 0.9387, 0.1369, 0.688], ["O", 0.3792, 0.5937, 0.8], ["O", 0.3957, 0.8095, 0.6963], ["O", 0.7065, 0.1414, 0.9144], ["Ti", 0.6541, 0.4703, 0.6617], ["O", 0.6716, 0.8544, 0.6415], ["O", 0.8456, 0.1611, 0.9616], ["Y", 0.9457, 0.1507, 0.7919], ["O", 0.0572, 0.5746, 0.8368], ["O", 0.322, 0.0007, 0.9066], ["O", 0.8176, 0.885, 0.7128], ["O", 0.1393, 0.138, 0.7771], ["O", 0.0222, 0.5345, 0.6422], ["O", 0.3684, 0.2113, 0.7485], ["Y", 0.5109, 0.158, 0.9299], ["Ti", 0.6091, 0.717, 0.9301], ["O", 0.9329, 0.6081, 0.7427], ["O", 0.2462, 0.9167, 0.8455], ["O", 0.1536, 0.0945, 0.7041], ["O", 0.4628, 0.8659, 0.8718], ["O", 0.0003, 0.8069, 0.6954], ["O", 0.6597, 0.3241, 0.7668], ["O", 0.3508, 0.1539, 0.9601], ["O", 0.1526, 0.8903, 0.7537], ["O", 0.901, 0.1996, 0.8381], ["O", 0.4438, 0.6427, 0.9098], ["Ti", 0.7351, 0.8363, 0.8241], ["O", 0.6063, 0.3555, 0.9053], ["Y", 0.7452, 0.0522, 0.8728], ["Ti", 0.9771, 0.5745, 0.8709], ["Ti", 0.3644, 0.1988, 0.6831], ["O", 0.1175, 0.0295, 0.8899], ["O", 0.3287, 0.3472, 0.6916], ["O", 0.337, 0.0206, 0.6928], ["Y", 0.1903, 0.2756, 0.7332], ["Ti", 0.0477, 0.372, 0.8429], ["O", 0.3334, 0.5006, 0.7449], ["Ti", 0.9827, 0.6596, 0.6642], ["O", 0.1793, 0.3082, 0.8528], ["O", 0.9683, 0.1769, 0.8985], ["O", 0.1789, 0.3686, 0.6445], ["O", 0.484, 0.3321, 0.8494]]}, "structure_after_r2scan": {"lattice_angstrom": [[9.567, 5.524, 0.0], [-9.567, 5.524, 0.0], [0.0, 0.0, 46.437]], "sites_fractional": [["Ga", 0.0032, 0.5044, 0.6031], ["Ga", 0.1665, 0.8329, 0.6042], ["Ga", 0.9962, 0.9956, 0.6076], ["Ga", 0.1664, 0.3346, 0.605], ["Ga", 0.3366, 0.6634, 0.6048], ["Ga", 0.3345, 0.1679, 0.6057], ["Ga", 0.4998, 0.4972, 0.6043], ["Ga", 0.6665, 0.8319, 0.6018], ["Ga", 0.492, 0.9893, 0.6058], ["Ga", 0.667, 0.3321, 0.6016], ["Ga", 0.8326, 0.6632, 0.6031], ["Ga", 0.8332, 0.1718, 0.6012], ["N", 0.1734, 0.67, 0.5903], ["N", 0.3329, 0.0008, 0.5914], ["N", 0.1632, 0.1636, 0.5929], ["N", 0.3342, 0.4969, 0.5902], ["N", 0.4992, 0.8307, 0.5897], ["N", 0.4978, 0.3312, 0.5898], ["N", 0.6661, 0.6645, 0.5902], ["N", 0.8361, 0.0023, 0.5906], ["N", 0.6589, 0.1588, 0.5906], ["N", 0.8357, 0.4996, 0.5887], ["N", 0.9991, 0.834, 0.5911], ["N", 0.0026, 0.3369, 0.5898], ["Ga", 0.1683, 0.6675, 0.5485], ["Ga", 0.3337, 0.0006, 0.549], ["Ga", 0.1658, 0.1659, 0.5496], ["Ga", 0.3336, 0.4998, 0.5485], ["Ga", 0.4992, 0.8331, 0.5481], ["Ga", 0.4989, 0.333, 0.5482], ["Ga", 0.6663, 0.6657, 0.5482], ["Ga", 0.8348, 0.0003, 0.5484], ["Ga", 0.6644, 0.1647, 0.5483], ["Ga", 0.8342, 0.5003, 0.5476], ["Ga", 0.0, 0.8341, 0.5488], ["Ga", 0.0014, 0.3347, 0.548], ["N", 0.0, 0.5, 0.5345], ["N", 0.1667, 0.8333, 0.5345], ["N", 0.0, 0.0, 0.5345], ["N", 0.1667, 0.3333, 0.5345], ["N", 0.3333, 0.6667, 0.5345], ["N", 0.3333, 0.1667, 0.5345], ["N", 0.5, 0.5, 0.5345], ["N", 0.6667, 0.8333, 0.5345], ["N", 0.5, 0.0, 0.5345], ["N", 0.6667, 0.3333, 0.5345], ["N", 0.8333, 0.6667, 0.5345], ["N", 0.8333, 0.1667, 0.5345], ["Ga", 0.0, 0.5, 0.4923], ["Ga", 0.1667, 0.8333, 0.4923], ["Ga", 0.0, 0.0, 0.4923], ["Ga", 0.1667, 0.3333, 0.4923], ["Ga", 0.3333, 0.6667, 0.4923], ["Ga", 0.3333, 0.1667, 0.4923], ["Ga", 0.5, 0.5, 0.4923], ["Ga", 0.6667, 0.8333, 0.4923], ["Ga", 0.5, 0.0, 0.4923], ["Ga", 0.6667, 0.3333, 0.4923], ["Ga", 0.8333, 0.6667, 0.4923], ["Ga", 0.8333, 0.1667, 0.4923], ["N", 0.1667, 0.6667, 0.4786], ["N", 0.3333, 1.0, 0.4786], ["N", 0.1667, 0.1667, 0.4786], ["N", 0.3333, 0.5, 0.4786], ["N", 0.5, 0.8333, 0.4786], ["N", 0.5, 0.3333, 0.4786], ["N", 0.6667, 0.6667, 0.4786], ["N", 0.8333, 1.0, 0.4786], ["N", 0.6667, 0.1667, 0.4786], ["N", 0.8333, 0.5, 0.4786], ["N", 0.0, 0.8333, 0.4786], ["N", 1.0, 0.3333, 0.4786], ["Ga", 0.1667, 0.6667, 0.4364], ["Ga", 0.3333, 1.0, 0.4364], ["Ga", 0.1667, 0.1667, 0.4364], ["Ga", 0.3333, 0.5, 0.4364], ["Ga", 0.5, 0.8333, 0.4364], ["Ga", 0.5, 0.3333, 0.4364], ["Ga", 0.6667, 0.6667, 0.4364], ["Ga", 0.8333, 1.0, 0.4364], ["Ga", 0.6667, 0.1667, 0.4364], ["Ga", 0.8333, 0.5, 0.4364], ["Ga", 0.0, 0.8333, 0.4364], ["Ga", 1.0, 0.3333, 0.4364], ["N", 0.0, 0.5, 0.4226], ["N", 0.1667, 0.8333, 0.4226], ["N", 0.0, 0.0, 0.4226], ["N", 0.1667, 0.3333, 0.4226], ["N", 0.3333, 0.6667, 0.4226], ["N", 0.3333, 0.1667, 0.4226], ["N", 0.5, 0.5, 0.4226], ["N", 0.6667, 0.8333, 0.4226], ["N", 0.5, 0.0, 0.4226], ["N", 0.6667, 0.3333, 0.4226], ["N", 0.8333, 0.6667, 0.4226], ["N", 0.8333, 0.1667, 0.4226], ["Ga", 0.0, 0.5, 0.3805], ["Ga", 0.1667, 0.8333, 0.3805], ["Ga", 0.0, 0.0, 0.3805], ["Ga", 0.1667, 0.3333, 0.3805], ["Ga", 0.3333, 0.6667, 0.3805], ["Ga", 0.3333, 0.1667, 0.3805], ["Ga", 0.5, 0.5, 0.3805], ["Ga", 0.6667, 0.8333, 0.3805], ["Ga", 0.5, 0.0, 0.3805], ["Ga", 0.6667, 0.3333, 0.3805], ["Ga", 0.8333, 0.6667, 0.3805], ["Ga", 0.8333, 0.1667, 0.3805], ["N", 0.1667, 0.6667, 0.3667], ["N", 0.3333, 1.0, 0.3667], ["N", 0.1667, 0.1667, 0.3667], ["N", 0.3333, 0.5, 0.3667], ["N", 0.5, 0.8333, 0.3667], ["N", 0.5, 0.3333, 0.3667], ["N", 0.6667, 0.6667, 0.3667], ["N", 0.8333, 1.0, 0.3667], ["N", 0.6667, 0.1667, 0.3667], ["N", 0.8333, 0.5, 0.3667], ["N", 0.0, 0.8333, 0.3667], ["N", 1.0, 0.3333, 0.3667], ["H", 0.3333, 1.0, 0.3447], ["H", 0.1667, 0.1667, 0.3447], ["H", 0.3333, 0.5, 0.3447], ["H", 0.5, 0.8333, 0.3447], ["H", 0.6667, 0.6667, 0.3447], ["H", 0.6667, 0.1667, 0.3447], ["H", 0.8333, 0.5, 0.3447], ["H", 0.0, 0.8333, 0.3447], ["H", 1.0, 0.3333, 0.3447], ["Ga", 0.0009, 0.4993, 0.0024], ["Ga", 0.1632, 0.8295, 0.9993], ["Ga", 0.997, 0.0001, 0.9998], ["Ga", 0.1679, 0.334, 0.001], ["Ga", 0.331, 0.6678, 0.0005], ["Ga", 0.336, 0.1682, 0.9989], ["Ga", 0.4994, 0.5071, 0.9971], ["Ga", 0.666, 0.8326, 0.0031], ["Ga", 0.5022, 0.0004, 0.0], ["Ga", 0.6703, 0.3381, 0.9984], ["Ga", 0.831, 0.6662, 0.9993], ["Ga", 0.8359, 0.1677, 0.0018], ["N", 0.1661, 0.6678, 0.0148], ["N", 0.333, 0.9979, 0.0128], ["N", 0.1691, 0.1673, 0.0136], ["N", 0.3348, 0.5032, 0.0138], ["N", 0.4976, 0.8333, 0.0143], ["N", 0.5022, 0.3394, 0.0116], ["N", 0.6651, 0.6653, 0.014], ["N", 0.8323, 0.0003, 0.0151], ["N", 0.6675, 0.1703, 0.0135], ["N", 0.8341, 0.5011, 0.0138], ["N", 0.9982, 0.8313, 0.0134], ["N", 0.0013, 0.3328, 0.0148], ["Ga", 0.167, 0.6676, 0.0563], ["Ga", 0.333, 0.9995, 0.0553], ["Ga", 0.1672, 0.1666, 0.0555], ["Ga", 0.3343, 0.5007, 0.0556], ["Ga", 0.4991, 0.8334, 0.0562], ["Ga", 0.5004, 0.3348, 0.0546], ["Ga", 0.6661, 0.6654, 0.0559], ["Ga", 0.8339, 0.0002, 0.0565], ["Ga", 0.6666, 0.1676, 0.0556], ["Ga", 0.8329, 0.5002, 0.0557], ["Ga", 0.9996, 0.8327, 0.0554], ["Ga", 0.0005, 0.3332, 0.0565], ["N", 0.0, 0.5, 0.0697], ["N", 0.1667, 0.8333, 0.0697], ["N", 0.0, 0.0, 0.0697], ["N", 0.1667, 0.3333, 0.0697], ["N", 0.3333, 0.6667, 0.0697], ["N", 0.3333, 0.1667, 0.0697], ["N", 0.5, 0.5, 0.0697], ["N", 0.6667, 0.8333, 0.0697], ["N", 0.5, 0.0, 0.0697], ["N", 0.6667, 0.3333, 0.0697], ["N", 0.8333, 0.6667, 0.0697], ["N", 0.8333, 0.1667, 0.0697], ["Ga", 0.0, 0.5, 0.1119], ["Ga", 0.1667, 0.8333, 0.1119], ["Ga", 0.0, 0.0, 0.1119], ["Ga", 0.1667, 0.3333, 0.1119], ["Ga", 0.3333, 0.6667, 0.1119], ["Ga", 0.3333, 0.1667, 0.1119], ["Ga", 0.5, 0.5, 0.1119], ["Ga", 0.6667, 0.8333, 0.1119], ["Ga", 0.5, 0.0, 0.1119], ["Ga", 0.6667, 0.3333, 0.1119], ["Ga", 0.8333, 0.6667, 0.1119], ["Ga", 0.8333, 0.1667, 0.1119], ["N", 0.1667, 0.6667, 0.1256], ["N", 0.3333, 1.0, 0.1256], ["N", 0.1667, 0.1667, 0.1256], ["N", 0.3333, 0.5, 0.1256], ["N", 0.5, 0.8333, 0.1256], ["N", 0.5, 0.3333, 0.1256], ["N", 0.6667, 0.6667, 0.1256], ["N", 0.8333, 1.0, 0.1256], ["N", 0.6667, 0.1667, 0.1256], ["N", 0.8333, 0.5, 0.1256], ["N", 0.0, 0.8333, 0.1256], ["N", 1.0, 0.3333, 0.1256], ["Ga", 0.1667, 0.6667, 0.1678], ["Ga", 0.3333, 1.0, 0.1678], ["Ga", 0.1667, 0.1667, 0.1678], ["Ga", 0.3333, 0.5, 0.1678], ["Ga", 0.5, 0.8333, 0.1678], ["Ga", 0.5, 0.3333, 0.1678], ["Ga", 0.6667, 0.6667, 0.1678], ["Ga", 0.8333, 1.0, 0.1678], ["Ga", 0.6667, 0.1667, 0.1678], ["Ga", 0.8333, 0.5, 0.1678], ["Ga", 0.0, 0.8333, 0.1678], ["Ga", 1.0, 0.3333, 0.1678], ["N", 0.0, 0.5, 0.1816], ["N", 0.1667, 0.8333, 0.1816], ["N", 0.0, 0.0, 0.1816], ["N", 0.1667, 0.3333, 0.1816], ["N", 0.3333, 0.6667, 0.1816], ["N", 0.3333, 0.1667, 0.1816], ["N", 0.5, 0.5, 0.1816], ["N", 0.6667, 0.8333, 0.1816], ["N", 0.5, 0.0, 0.1816], ["N", 0.6667, 0.3333, 0.1816], ["N", 0.8333, 0.6667, 0.1816], ["N", 0.8333, 0.1667, 0.1816], ["Ga", 0.0, 0.5, 0.2237], ["Ga", 0.1667, 0.8333, 0.2237], ["Ga", 0.0, 0.0, 0.2237], ["Ga", 0.1667, 0.3333, 0.2237], ["Ga", 0.3333, 0.6667, 0.2237], ["Ga", 0.3333, 0.1667, 0.2237], ["Ga", 0.5, 0.5, 0.2237], ["Ga", 0.6667, 0.8333, 0.2237], ["Ga", 0.5, 0.0, 0.2237], ["Ga", 0.6667, 0.3333, 0.2237], ["Ga", 0.8333, 0.6667, 0.2237], ["Ga", 0.8333, 0.1667, 0.2237], ["N", 0.1667, 0.6667, 0.2375], ["N", 0.3333, 1.0, 0.2375], ["N", 0.1667, 0.1667, 0.2375], ["N", 0.3333, 0.5, 0.2375], ["N", 0.5, 0.8333, 0.2375], ["N", 0.5, 0.3333, 0.2375], ["N", 0.6667, 0.6667, 0.2375], ["N", 0.8333, 1.0, 0.2375], ["N", 0.6667, 0.1667, 0.2375], ["N", 0.8333, 0.5, 0.2375], ["N", 0.0, 0.8333, 0.2375], ["N", 1.0, 0.3333, 0.2375], ["H", 0.3333, 1.0, 0.2595], ["H", 0.1667, 0.1667, 0.2595], ["H", 0.3333, 0.5, 0.2595], ["H", 0.5, 0.8333, 0.2595], ["H", 0.6667, 0.6667, 0.2595], ["H", 0.6667, 0.1667, 0.2595], ["H", 0.8333, 0.5, 0.2595], ["H", 0.0, 0.8333, 0.2595], ["H", 1.0, 0.3333, 0.2595], ["O", 0.5536, 0.3235, 0.6899], ["Ti", 0.139, 0.2098, 0.8865], ["O", 0.3022, 0.6656, 0.9607], ["Y", 0.1984, 0.6205, 0.7964], ["O", 0.7883, 0.6341, 0.9606], ["O", 0.1708, 0.5115, 0.9177], ["O", 0.28, 0.3304, 0.9103], ["O", 0.7116, 0.6003, 0.6937], ["O", 0.4857, 0.5415, 0.957], ["O", 0.9552, 0.9786, 0.6484], ["Ti", 0.8116, 0.0349, 0.6594], ["O", 0.1796, 0.722, 0.8935], ["O", 0.8063, 0.8756, 0.864], ["O", 0.632, 0.1796, 0.8564], ["O", 0.0661, 0.3859, 0.8043], ["O", 0.1508, 0.8277, 0.6438], ["Y", 0.9695, 0.3666, 0.6764], ["O", 0.2066, 0.4978, 0.695], ["O", 0.5085, 0.4871, 0.6446], ["O", 0.6606, 0.9786, 0.6841], ["O", 0.6236, 0.7405, 0.7902], ["Ti", 0.1851, 0.9022, 0.8796], ["Y", 0.4158, 0.4793, 0.8367], ["O", 0.6559, 0.8373, 0.9636], ["Ti", 0.3025, 0.4698, 0.9357], ["O", 0.9537, 0.3989, 0.8767], ["Y", 0.1563, 0.0014, 0.9385], ["Ti", 0.499, 0.2852, 0.7782], ["Ti", 0.6956, 0.0148, 0.9436], ["Ti", 0.7501, 0.5053, 0.9326], ["O", 0.9826, 0.7608, 0.8755], ["O", 0.3386, 0.1724, 0.6455], ["Ti", 0.3521, 0.7126, 0.8853], ["O", 0.9819, 0.2029, 0.7469], ["Ti", 0.5153, 0.8096, 0.6666], ["O", 0.8682, 0.504, 0.6838], ["Ti", 0.2395, 0.0558, 0.7726], ["O", 0.6184, 0.5779, 0.7448], ["O", 0.8886, 0.9331, 0.8071], ["O", 0.1486, 0.8061, 0.9584], ["O", 0.3964, 0.8467, 0.7956], ["O", 0.7962, 0.5228, 0.8605], ["Y", 0.7402, 0.4296, 0.7242], ["Y", 0.7829, 0.0914, 0.7252], ["O", 0.6406, 0.9353, 0.8249], ["O", 0.1823, 0.3556, 0.9618], ["O", 0.3252, 0.6042, 0.8564], ["O", 0.0162, 0.4998, 0.9629], ["Ti", 0.0814, 0.7423, 0.7283], ["O", 0.4793, 0.4302, 0.7925], ["O", 0.142, 0.7047, 0.6914], ["O", 0.6788, 0.3521, 0.64], ["O", 0.6508, 0.6423, 0.8428], ["O", 0.912, 0.5348, 0.9174], ["Ti", 0.2926, 0.8723, 0.6726], ["Ti", 0.1489, 0.6448, 0.9418], ["O", 0.4977, 0.7531, 0.7465], ["Ti", 0.3245, 0.6478, 0.723], ["O", 0.9959, 0.9943, 0.9616], ["O", 0.7083, 0.6449, 0.9082], ["O", 0.6894, 0.8934, 0.9134], ["Ti", 0.7893, 0.7041, 0.8717], ["Ti", 0.9879, 0.963, 0.6901], ["O", 0.3756, 0.6518, 0.6435], ["O", 0.8412, 0.1912, 0.6411], ["O", 0.3962, 0.1155, 0.7977], ["Ti", 0.6598, 0.6969, 0.7146], ["O", 0.5002, 0.6588, 0.6914], ["Ti", 0.4788, 0.5748, 0.7701], ["O", 0.8293, 0.6448, 0.6425], ["Ti", 0.5613, 0.8666, 0.7817], ["Ti", 0.3218, 0.4772, 0.6681], ["O", 0.7049, 0.0306, 0.77], ["Ti", 0.6362, 0.3434, 0.8657], ["Y", 0.9374, 0.3317, 0.9252], ["O", 0.5404, 0.0117, 0.9601], ["O", 0.8144, 0.2867, 0.7114], ["Y", 0.4627, 0.9977, 0.8325], ["O", 0.6841, 0.3474, 0.958], ["O", 0.205, 0.668, 0.7462], ["O", 0.4427, 0.9209, 0.6445], ["O", 0.937, 0.1348, 0.6878], ["O", 0.3601, 0.5729, 0.7994], ["O", 0.3926, 0.8069, 0.6959], ["O", 0.7076, 0.1408, 0.9146], ["Ti", 0.6532, 0.4693, 0.6616], ["O", 0.6703, 0.855, 0.6412], ["O", 0.8451, 0.1606, 0.9617], ["Y", 0.9416, 0.1422, 0.7918], ["O", 0.0692, 0.5834, 0.8374], ["O", 0.3229, 0.9985, 0.907], ["O", 0.8147, 0.8828, 0.7125], ["O", 0.1409, 0.1382, 0.7789], ["O", 0.022, 0.533, 0.642], ["O", 0.3646, 0.2049, 0.7486], ["Y", 0.5116, 0.1582, 0.9298], ["Ti", 0.6145, 0.7176, 0.9313], ["O", 0.9308, 0.6102, 0.7422], ["O", 0.2515, 0.9285, 0.8453], ["O", 0.1522, 0.0938, 0.7036], ["O", 0.4793, 0.8839, 0.8733], ["O", 0.9996, 0.808, 0.6954], ["O", 0.6592, 0.3211, 0.7658], ["O", 0.3476, 0.1497, 0.9598], ["O", 0.1516, 0.8906, 0.7543], ["O", 0.897, 0.1844, 0.8388], ["O", 0.4475, 0.654, 0.9122], ["Ti", 0.7313, 0.8315, 0.8244], ["O", 0.6157, 0.3566, 0.9051], ["Y", 0.7374, 0.0435, 0.8734], ["Ti", 0.9874, 0.5799, 0.8708], ["Ti", 0.3637, 0.1984, 0.6829], ["O", 0.125, 0.0378, 0.8903], ["O", 0.3272, 0.3457, 0.6917], ["O", 0.3364, 0.0207, 0.6933], ["Y", 0.1897, 0.2683, 0.734], ["Ti", 0.0355, 0.3586, 0.843], ["O", 0.327, 0.4951, 0.7439], ["Ti", 0.983, 0.6575, 0.6641], ["O", 0.1791, 0.3141, 0.8524], ["O", 0.976, 0.1832, 0.899], ["O", 0.1775, 0.3658, 0.6444], ["O", 0.4888, 0.334, 0.8501]]}, "definitions": "The barrier for holes is the channel's valence edge less the insulator's, and that for electrons is the insulator's conduction edge less the channel's. By our own rule, the glass's valence edge passes over one filled level for every 20 anions, which in oxides usually puts it 0.2 to 0.7 eV under the highest, and with nitrogen can put it further. Its conduction edge passes over up to as many empty levels that are spread over fewer than ten atoms.", "run_times": ["r²SCAN and HSE06 on the channel's crystal (4 atoms): 11 s on 16 vCPUs (Intel Xeon).", "melt, quench and vibrations of the glass with PET-MAD, 6 runs (97 atoms): 1,514 to 4,468 s each on 4 vCPUs (AMD EPYC).", "r²SCAN relaxation of the glass in the DFT code, 6 runs (97 atoms): 209 to 408 s each on 16 vCPUs (AMD EPYC).", "levels of the glass in the DFT code, once with HSE06 and twice with dielectric-dependent PBE0, 6 runs (97 atoms): 216 to 552 s each on 16 vCPUs (AMD EPYC, Intel Xeon).", "melt and quench of the insulator on the channel with PET-MAD, 10 runs (291 atoms): 898 to 1,803 s each on 16 vCPUs (AMD EPYC, Intel Xeon).", "r²SCAN relaxation of the stack in the DFT code, 10 runs (381 atoms): 363 to 919 s each on 16 vCPUs (AMD EPYC, Intel Xeon)."]}